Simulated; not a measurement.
{"formula": "BaSr2In2O6", "space_group": "I4/mmm", "property": "band gap under pressure", "method": {"name": "r²SCAN, from cells of slightly less and more volume with the shape and atoms relaxed, at 0 K", "program": "dft", "known_error": "In our tests of r²SCAN on nine mostly stiff crystals without moments, the gap's dE/d ln V was on average 1.0 eV from the measured one and its dE/dP 7 meV per GPa, though a soft crystal's error per GPa can be many times that."}, "notes": ["The remaining notes are on the crystal's structure and ground state.", "Another structure of this formula, one from the Materials Project in space group I4mm, lies 40 meV per atom below the crystal.", "The gap of an oxide of Zn, Cd, In or tetravalent Sn in r²SCAN is often half the real one."], "caution": "Some of these results are doubtful; see the notes after them.", "structure": {"cell": {"a": 4.158, "c": 20.991}, "sites": [["Ba", "2a", 0, 0, 0], ["Sr", "4e", 0, 0, 0.1842], ["In", "4e", 0, 0, 0.3939], ["O", "4e", 0, 0, 0.2962], ["O", "8g", 0, 0.5, 0.0875]], "relaxed_in": "r²SCAN", "starting_structure": "a calculated one from the Open Quantum Materials Database"}, "values": {"gap_slope_with_pressure_meV_per_GPa": 14.0, "gap_slope_with_log_volume_eV": -1.47, "least_direct_gap_slope_with_log_volume_eV": -2.95, "hydrostatic_bulk_modulus_GPa": 105}, "ground_state": {"method": "r²SCAN", "program": "dft", "energy_above_hull_meV_per_atom": 86, "band_gap_eV": 1.34, "magnetic_order": "none"}, "notes_on_the_results": {"notes": ["With 2% less and more volume (steps of 0.02 in ln V), and the shape and atoms relaxed, the pressure changes by +2.19 and −2.00 GPa, which is a bulk modulus of 105 GPa. Each 1% of volume changes a by 0.30% and c by 0.39%.", "The r²SCAN gap changes by +28 meV when squeezed and by −31 meV when stretched, so dE/d ln V is −1.47 eV and dE/dP is 14.0 meV per GPa.", "The least direct gap changes by +59 meV when squeezed and by −59 meV when stretched, so its dE/d ln V is −2.95 eV and its dE/dP is 28.2 meV per GPa.", "Its elastic constants didn't settle whether the structure is mechanically stable, and these results are for it with its symmetry kept."]}, "run_times": {"this_property": ["r²SCAN relaxation in a fixed cell, 5 runs (11 atoms, 243 k-points): from 5 s to 11 s (both of those: 2 steps) on 16 vCPUs, summing to 41 s.", "r²SCAN single point with band energies, 3 runs (11 atoms, 64 k-points, bands at 27 k-points): 12 to 14 s each on 4 vCPUs (Intel Xeon), summing to 40 s.", "Together these used 14 vCPU-minutes."]}}